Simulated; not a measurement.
{"formula": "Pr2MoO6", "space_group": "I4_1/acd", "property": "orbital make-up of the electronic states", "method": {"name": "r²SCAN, with Löwdin's projections of the states", "program": "our DFT code", "known_error": "In our tests on 61 crystals, our DFT code and VASP agreed within 0.05 eV on a centre and 1 point on a share nine times in ten, but another choice of orbitals often changes a share by 10 to 60% of itself, and typically moves a centre by 0.1 eV, or by 0.3 for an early metal's d and 0.7 for a metal's p."}, "notes": ["Our DFT code projects the states on free atoms' orbitals, made orthogonal by Löwdin's method, and our own script averages over energy, so counts and shares are approximate.", "A shell's centre is the mean energy of the middle 80% of its filled states, over all its element's atoms, and its marks are the means around their 10% and 90% points. Its count includes its share of the bonds, so a formally empty shell has one too.", "What a shell has below the lowest energy that is counted, as in the 2s bands of N, O and F, is left out, so its count can be short.", "Energies are from the valence-band top, and states are counted down to −12 eV. A shell may have gaps between its marks, so its centre is a mean and needn't be a level. Weight in a distant band can pull a mark far out, and the centre too.", "The shares of the highest filled and the lowest empty state are means over any states that are degenerate with them. Those within 0.3 eV can differ, since a flatter band nearby can outweigh that state.", "The rest of the states lies in shells that aren't named, such as most elements' outer s, or in no orbital, as between the atoms. Most metals' empty p shells aren't projected on, so their neighbours' counts and shares take in part of that weight.", "The d shell of Pr is wide enough to take in part of the neighbours' states, so its weight in the filled states can be too high.", "The remaining notes are on the crystal's structure and ground state.", "Pr is calculated as trivalent, with its 4f electrons held in the core, so their moment and levels are left out. Its PAW file is pslibrary's, regenerated with an added f projector that was set by agreement with VASP.", "Pr's filled 4f level can really lie above the anions' bands, and narrow the gap greatly.", "The gap in r²SCAN is usually too narrow, unless a real 4f level lies inside it."], "structure": {"origin_choice": 2, "cell": {"a": 5.75, "c": 31.882}, "sites": [["Pr", "16d", 0, 0.25, 0.0383], ["Mo", "8a", 0, 0.25, 0.375], ["O", "16e", 0.2441, 0, 0.25], ["O", "32g", 0.1674, 0.0799, 0.8394]], "relaxed_in": "r²SCAN", "starting_structure": "a measured one from the Crystallography Open Database"}, "values": {"filled_shells": {"Pr 5d": {"electrons_per_atom": 1.2, "centre_eV": -2.09, "lower_mark_eV": -4.4, "upper_mark_eV": -0.8}, "Mo 4d": {"electrons_per_atom": 3.4, "centre_eV": -4.72, "lower_mark_eV": -5.4, "upper_mark_eV": -3.4}, "O 2p": {"electrons_per_atom": 4.8, "centre_eV": -2.29, "lower_mark_eV": -4.8, "upper_mark_eV": -0.6}}, "shares_within_0.3_eV_of_the_valence_band_top_percent": {"O 2p": 92, "Pr 5d": 4, "the rest": 4}, "shares_within_0.3_eV_of_the_conduction_band_bottom_percent": {"Mo 4d": 57, "O 2p": 32, "Pr 5d": 6, "the rest": 5}, "shares_of_the_highest_filled_state_percent": {"O 2p": 93, "Pr 5d": 4, "the rest": 3}, "shares_of_the_lowest_empty_state_percent": {"Mo 4d": 53, "O 2p": 29, "Pr 5d": 10, "the rest": 7}}, "ground_state": {"method": "r²SCAN", "program": "our DFT code", "energy_above_hull_meV_per_atom": 0, "magnetic_order_without_4f_moments": "none"}, "notes_on_the_results": {"notes": ["The remaining notes are on the crystal's structure and ground state.", "The crystal's relaxation began in space group I-4c2 with 36 atoms in the primitive cell, and ended within 0.03 Å of the higher symmetry of space group I4_1/acd."]}, "run_times": {"this_property": ["Our DFT code, r²SCAN single point with density of states (36 atoms, 5×5×5 k-mesh, 10×10×10 k-mesh for the density of states): 85 s on 16 vCPUs (AMD EPYC)."]}}